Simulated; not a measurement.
{"material": "amorphous SiO₂/largely crystalline HfO₂ with an oxide layer of 50% Ba and 50% Pa", "family": "dipole layers between amorphous silica and largely crystalline hafnia", "design": {"dopant": "Ba", "codopant": "Pa", "share": 50}, "added_cations_1e14_per_cm2": {"Ba": 3.63, "Pa": 3.63}, "method": "Learned potentials made this structure. NEP89 quenched the two films, and PET-MAD relaxed them, and then, with every mass set to 25 u, melted the middle of the stack at 5000 K, held it at 3200 K for 4.5 ps, cooled it to 1400 K in 9 ps and then to 100 K, and relaxed it. r²SCAN at 500 eV (PAW, Γ point, dipole correction) then relaxed it for up to 12 steps, towards 0.12 eV/Å. Atoms tagged 0 stayed where the potentials put them, and those tagged 2 moved as one body. The undoped stacks' and crystalline oxides' values were calculated beforehand in the DFT code, with the same PAW files. A threshold shift is the vacuum step of a blank, which is the same stack with a layer of HfO₂, less this stack's.", "check_against_measurements": "This method missed its check: for six elements, differences between mean shifts were 0.32 V off, where 0.25 was allowed and predicting no change gives 0.44. That supports a large change's direction, and not its size. The other quantities are unchecked. No measured shift was compared for Ba. No measured shift was compared for Pa.", "limits": "There is no silicon channel, gate metal or fixed charge, and the layer was put at the interface by hand. The potentials have no explicit long-range electrostatics. PET-MAD's energies favour large dipoles more than r²SCAN's do, so it probably exaggerates differences between layers. The slab's free faces can set its gap. The melt's height is fixed by an assumed volume for each oxide, which the added thickness mostly repeats.", "note": "This is one small glass. Its step scatters from glass to glass by 0.6 to 1.2 V, depending on the layer, so only the mean of many is a prediction. A state's shares are as the DFT code divides it among the atoms, and another division would give other shares.", "zero_of_the_shifts": "The blank only adds HfO₂ to HfO₂, which should shift nothing, yet its vacuum step lies 0.26 ± 0.05 V from that of the stack with no layer, for an unknown cause. So the zero of these shifts is unsure by about that much, and those from the blank were mostly more negative than the measured ones.", "threshold_shift_of_all_cells_V": {"mean": -0.665, "standard_error": 0.073, "cells": 128, "mean_from_the_stack_with_no_layer": -0.401}, "r2SCAN": {"vacuum_step_hafnia_less_silica_eV": -1.091, "slab_gap_eV": 2.66, "highest_filled_state_shares": {"Si": 0.05, "O": 0.93, "Hf": 0.0, "Pa": 0.0, "Ba": 0.02}, "lowest_empty_state_shares": {"Si": 0.0, "O": 0.11, "Hf": 0.0, "Pa": 0.88, "Ba": 0.0}, "threshold_shift_V": -0.536, "largest_force_left_eV_per_angstrom": 0.897, "dopants": {"Ba": {"effective_coordination_number": 5.56, "oxygen_bond_angstrom": 2.733, "share_of_its_oxygens_on_Si": 0.59, "share_of_its_oxygens_on_Hf": 0.32}, "Pa": {"effective_coordination_number": 5.3, "oxygen_bond_angstrom": 2.173, "share_of_its_oxygens_on_Si": 0.25, "share_of_its_oxygens_on_Hf": 0.6}}, "Si_O_Si_bridges": 44, "oxygens_on_one_Si": 8, "O_O_bonds": 0}, "structure_from_the_learned_potentials": {"cell_angstrom": [10.5, 10.5, 30.0], "elements": "Si Si O O Si O O Si O Si Si Si O O O O Si Si O O O O Si O O O O O Si O Si O O O O O Si O Si O Si O O O O O O O O O Si O Si Si Si Si O Si O O O O O Si Si O O O O O O Si O O O O O O Hf O O O O O Hf O O Hf O Hf O O Hf O O O Hf Hf O Hf Hf O O Hf O O O O Hf Hf O Hf Hf Hf O O O O Hf O O O O O O O Hf O Hf Hf O O Hf O O O O Hf Hf Hf O Hf O O O O Pa O O Ba Ba O O O O Ba Pa Ba O Pa O O O O O Pa", "tags": "1001111011100101110100101010010110101001110001111110100011100001001110101122122121122222211111211212222112122221212111122211111121222121212111221111111111111111111111", "positions_angstrom": [[5.893, 6.13, 14.319], [10.06, 7.42, 6.41], [2.42, 7.739, 7.548], [3.438, 7.966, 9.83], [9.626, 10.244, 13.775], [0.287, 3.361, 9.342], [6.426, 5.922, 10.153], [6.4, 3.985, 6.956], [6.171, 0.67, 10.972], [2.967, 1.988, 12.174], [8.738, 1.94, 11.782], [7.18, 6.887, 6.104], [9.618, 8.591, 7.462], [4.612, 2.234, 12.235], [2.889, 2.609, 8.472], [0.929, 9.892, 10.463], [10.225, 4.119, 10.597], [7.246, 4.588, 9.754], [6.654, 5.325, 6.014], [0.434, 7.522, 11.439], [2.307, 5.9, 5.753], [6.117, 7.909, 5.373], [2.576, 4.812, 11.286], [0.992, 3.598, 6.946], [3.719, 4.327, 10.196], [8.722, 7.001, 5.544], [7.394, 6.433, 14.96], [6.251, 1.048, 8.52], [8.091, 9.01, 7.826], [0.375, 2.643, 18.972], [3.432, 8.661, 8.398], [2.511, 1.321, 10.703], [9.998, 0.633, 15.081], [0.709, 1.144, 8.394], [6.365, 3.349, 10.399], [4.889, 4.062, 7.526], [6.444, 6.821, 11.552], [2.571, 5.163, 8.227], [4.986, 8.916, 5.998], [2.688, 8.782, 12.189], [1.771, 0.378, 9.499], [7.789, 7.552, 11.813], [0.806, 8.001, 5.506], [0.138, 6.085, 7.171], [6.625, 2.439, 6.375], [5.151, 7.576, 14.562], [8.432, 1.522, 10.224], [6.122, 5.714, 12.763], [9.851, 3.132, 11.858], [8.776, 4.807, 10.335], [3.615, 7.686, 11.399], [2.778, 10.134, 8.391], [1.052, 8.898, 11.759], [1.266, 2.675, 8.281], [3.678, 4.028, 8.592], [6.469, 0.862, 6.895], [3.131, 6.205, 11.868], [6.037, 2.21, 11.529], [7.336, 2.386, 12.544], [7.447, 4.266, 8.155], [7.717, 10.283, 6.839], [4.834, 8.659, 7.604], [3.55, 8.438, 5.311], [7.206, 0.521, 9.733], [1.484, 5.181, 7.001], [7.299, 7.582, 7.589], [0.97, 5.062, 11.003], [7.818, 9.58, 9.327], [0.445, 9.401, 13.25], [5.354, 0.035, 5.97], [5.181, 7.861, 11.648], [2.321, 7.546, 5.933], [5.91, 2.485, 19.061], [7.476, 0.224, 16.684], [3.739, 4.331, 24.638], [6.185, 7.825, 24.685], [7.947, 0.79, 21.055], [6.504, 6.073, 22.873], [7.621, 0.825, 23.153], [7.991, 6.241, 19.044], [3.784, 6.07, 22.677], [8.531, 1.678, 18.728], [2.626, 7.816, 21.035], [9.038, 9.573, 22.676], [7.622, 4.324, 23.159], [8.992, 7.825, 24.634], [3.738, 0.826, 24.628], [2.373, 7.822, 23.155], [6.18, 0.82, 24.678], [9.391, 2.524, 20.428], [5.522, 9.63, 18.997], [1.026, 0.676, 17.236], [1.431, 7.83, 19.39], [0.194, 6.135, 18.832], [8.986, 0.827, 24.63], [4.873, 4.176, 17.583], [1.514, 4.304, 19.183], [10.286, 6.073, 24.262], [7.63, 4.4, 17.25], [2.373, 4.324, 23.159], [5.038, 9.571, 24.257], [6.503, 2.575, 22.871], [1.258, 9.574, 22.875], [6.559, 4.466, 19.033], [2.717, 0.807, 21.032], [6.184, 4.32, 24.689], [5.166, 7.859, 20.823], [9.032, 2.578, 22.677], [5.035, 6.072, 24.265], [2.37, 0.825, 23.157], [3.783, 2.581, 22.678], [9.361, 6.018, 20.539], [7.624, 7.823, 23.158], [4.204, 2.569, 20.563], [1.254, 6.072, 22.868], [6.757, 7.76, 17.225], [5.414, 6.232, 18.938], [7.907, 7.862, 21.029], [9.371, 9.525, 20.636], [8.99, 4.331, 24.635], [3.786, 9.571, 22.672], [1.253, 2.574, 22.868], [0.019, 0.79, 20.711], [8.1, 9.503, 19.05], [2.67, 4.354, 20.946], [9.997, 5.292, 15.605], [1.544, 0.878, 19.272], [0.178, 9.461, 18.963], [10.285, 9.572, 24.264], [4.089, 6.096, 20.616], [0.935, 7.821, 24.685], [0.929, 0.825, 24.686], [5.035, 2.573, 24.264], [5.193, 4.375, 20.677], [0.933, 4.321, 24.685], [7.928, 4.18, 20.676], [3.742, 7.824, 24.627], [4.075, 9.619, 20.563], [10.284, 2.574, 24.262], [6.628, 7.912, 19.332], [5.242, 0.817, 20.847], [6.78, 0.718, 19.4], [6.509, 9.572, 22.865], [9.032, 6.075, 22.676], [8.343, 9.33, 14.098], [2.89, 2.48, 19.067], [9.504, 10.432, 17.222], [10.466, 4.349, 20.704], [9.388, 8.369, 16.541], [1.027, 2.929, 15.319], [6.1, 2.6, 15.86], [5.236, 10.405, 15.224], [2.458, 3.564, 12.318], [9.356, 0.699, 12.52], [2.686, 9.544, 19.078], [2.795, 9.578, 14.867], [6.636, 8.991, 15.453], [9.494, 6.485, 13.038], [2.448, 1.294, 13.507], [8.739, 6.219, 16.807], [2.066, 4.446, 17.183], [5.051, 4.992, 15.089], [2.77, 6.194, 19.066], [2.895, 7.375, 16.512], [10.481, 7.769, 20.827], [3.836, 5.759, 16.968]]}, "structure_after_r2SCAN": {"cell_angstrom": [10.5, 10.5, 30.0], "elements": "Si Si O O Si O O Si O Si Si Si O O O O Si Si O O O O Si O O O O O Si O Si O O O O O Si O Si O Si O O O O O O O O O Si O Si Si Si Si O Si O O O O O Si Si O O O O O O Si O O O O O O Hf O O O O O Hf O O Hf O Hf O O Hf O O O Hf Hf O Hf Hf O O Hf O O O O Hf Hf O Hf Hf Hf O O O O Hf O O O O O O O Hf O Hf Hf O O Hf O O O O Hf Hf Hf O Hf O O O O Pa O O Ba Ba O O O O Ba Pa Ba O Pa O O O O O Pa", "tags": "1001111011100101110100101010010110101001110001111110100011100001001110101122122121122222211111211212222112122221212111122211111121222121212111221111111111111111111111", "positions_angstrom": [[6.572, 5.63, 14.286], [10.06, 7.42, 6.41], [2.42, 7.739, 7.548], [3.6, 7.887, 9.785], [9.724, 9.921, 13.751], [0.329, 3.389, 9.345], [6.519, 5.897, 10.118], [6.4, 3.985, 6.956], [6.186, 0.615, 10.974], [3.092, 1.846, 12.134], [8.776, 1.702, 11.792], [7.18, 6.887, 6.104], [9.618, 8.591, 7.462], [4.701, 2.191, 12.242], [2.889, 2.609, 8.472], [0.935, 9.963, 10.457], [10.253, 3.929, 10.694], [7.294, 4.526, 9.77], [6.654, 5.325, 6.014], [0.69, 7.432, 10.992], [2.307, 5.9, 5.753], [6.117, 7.909, 5.373], [2.603, 4.677, 11.363], [0.992, 3.598, 6.946], [3.709, 4.273, 10.208], [8.722, 7.001, 5.544], [8.118, 5.689, 14.789], [6.251, 1.048, 8.52], [8.091, 9.01, 7.826], [1.509, 1.981, 18.627], [3.432, 8.661, 8.398], [2.616, 1.299, 10.642], [10.323, 0.321, 14.96], [0.709, 1.144, 8.394], [6.398, 3.292, 10.384], [4.889, 4.062, 7.526], [6.604, 6.795, 11.519], [2.571, 5.163, 8.227], [4.986, 8.916, 5.998], [2.765, 8.688, 12.077], [1.797, 0.4, 9.478], [7.908, 7.646, 11.648], [0.806, 8.001, 5.506], [0.138, 6.085, 7.171], [6.625, 2.439, 6.375], [5.782, 6.9, 15.032], [8.469, 1.382, 10.22], [6.528, 5.609, 12.686], [9.973, 2.796, 11.844], [8.801, 4.627, 10.455], [3.682, 7.541, 11.35], [2.778, 10.134, 8.391], [1.163, 8.788, 11.552], [1.266, 2.675, 8.281], [3.678, 4.028, 8.592], [6.469, 0.862, 6.895], [3.156, 6.091, 11.906], [6.104, 2.165, 11.52], [7.411, 2.298, 12.529], [7.447, 4.266, 8.155], [7.717, 10.283, 6.839], [4.834, 8.659, 7.604], [3.55, 8.438, 5.311], [7.19, 0.463, 9.721], [1.484, 5.181, 7.001], [7.299, 7.582, 7.589], [0.961, 4.876, 11.208], [7.768, 9.518, 9.323], [0.437, 9.09, 13.024], [5.354, 0.035, 5.97], [5.228, 7.666, 11.75], [2.321, 7.546, 5.933], [7.104, 1.862, 18.672], [8.091, -0.248, 16.786], [4.969, 3.636, 24.255], [7.414, 7.13, 24.303], [9.118, 0.165, 20.646], [7.734, 5.379, 22.491], [8.851, 0.131, 22.771], [9.109, 5.571, 18.693], [5.013, 5.375, 22.295], [9.801, 0.885, 18.318], [3.863, 7.185, 20.545], [10.268, 8.878, 22.294], [8.852, 3.63, 22.777], [10.222, 7.131, 24.252], [4.968, 0.131, 24.246], [3.603, 7.128, 22.773], [7.409, 0.126, 24.296], [10.544, 1.828, 20.092], [6.636, 8.868, 18.513], [1.97, 0.089, 16.784], [2.682, 7.165, 18.749], [1.305, 5.359, 18.431], [10.216, 0.133, 24.247], [5.912, 3.63, 17.342], [2.638, 3.589, 18.953], [11.516, 5.378, 23.88], [8.732, 3.796, 16.863], [3.603, 3.63, 22.777], [6.268, 8.876, 23.874], [7.733, 1.881, 22.489], [2.488, 8.879, 22.493], [7.674, 3.856, 18.64], [3.894, 0.126, 20.642], [7.413, 3.626, 24.306], [6.412, 7.22, 20.546], [10.262, 1.884, 22.295], [6.265, 5.377, 23.882], [3.599, 0.13, 22.775], [5.012, 1.886, 22.296], [10.58, 5.349, 20.132], [8.854, 7.128, 22.776], [5.377, 1.914, 20.174], [2.484, 5.378, 22.486], [8.132, 7.221, 16.961], [6.523, 5.7, 18.531], [9.161, 7.144, 20.686], [10.633, 8.818, 20.277], [10.22, 3.636, 24.252], [5.016, 8.876, 22.29], [2.482, 1.879, 22.485], [1.223, 0.109, 20.374], [9.273, 8.805, 18.757], [3.891, 3.583, 20.638], [10.902, 4.919, 15.09], [2.674, 0.204, 18.886], [1.364, 8.856, 18.563], [11.515, 8.878, 23.882], [5.302, 5.472, 20.278], [2.164, 7.126, 24.302], [2.159, 0.13, 24.304], [6.265, 1.879, 23.882], [6.391, 3.746, 20.3], [2.163, 3.626, 24.303], [9.126, 3.463, 20.228], [4.972, 7.129, 24.245], [5.208, 8.941, 20.16], [11.514, 1.879, 23.88], [7.846, 7.238, 19.092], [6.4, 0.116, 20.373], [7.911, 0.053, 18.937], [7.739, 8.877, 22.483], [10.262, 5.381, 22.294], [8.605, 8.909, 14.367], [4.034, 1.805, 18.696], [10.478, 9.742, 16.95], [11.666, 3.662, 20.436], [10.78, 7.816, 16.167], [1.544, 2.468, 15.254], [6.94, 2.098, 15.58], [5.607, 10.015, 15.349], [2.555, 3.404, 12.379], [9.136, 0.389, 12.603], [3.872, 8.973, 18.64], [3.166, 9.186, 14.717], [6.95, 8.68, 15.876], [9.739, 6.541, 12.78], [2.645, 0.997, 13.395], [9.743, 5.692, 16.438], [3.116, 3.826, 16.863], [5.712, 4.37, 14.824], [3.903, 5.352, 18.832], [3.458, 6.87, 16.886], [11.7, 7.07, 20.33], [4.702, 5.157, 16.748]]}, "run_times": ["melt and quench of 2 cells with the learned potential PET-MAD, 64 runs (166 atoms): 2,533 to 7,048 s each on 4 vCPUs (AMD EPYC, Intel Xeon).", "r²SCAN relaxation, 128 runs (166 atoms): 292 to 1,799 s each on 16 vCPUs (AMD EPYC, Intel Xeon).", "HSE06 single point, 4 runs (166 atoms): 450 to 884 s each on 16 vCPUs (AMD EPYC, Intel Xeon)."]}